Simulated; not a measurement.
{"formula": "NaHfVSe4", "space_group": "Cm", "property": "electric field gradients and quadrupole couplings", "method": {"name": "r²SCAN+rVV10", "program": "dft", "known_error": "In our tests on 74 crystals, none a known magnet or with a U, 83 quadrupole couplings lay typically 10% from the measured ones, but small ones can be far off, and in four salts with nearly degenerate d orbitals Fe's Mössbauer splittings were mostly 1.6 to 3 times too large."}, "notes": ["The gradients are for atoms at rest. Vzz is the tensor's principal value of largest size. A coupling is the size of eQVzz/h, for the isotope's tabulated quadrupole moment Q (Stone, IAEA, INDC(NDS)-0833, 2021). A site's number counts its element's sites in the structure's order.", "Spin–orbit coupling is left out, which can move the gradients at and beside Hf. In our tests it moved some heavy elements' by next to nothing, and Bi's in Bi₂Se₃ by over half.", "The gradients are those of the magnetic state, whose order, uneven filling of the orbitals or slight distortion can give a site a gradient or an asymmetry that the structure's symmetry forbids. Where it makes a site's atoms differ, the largest is given. An NQR line leaves out the hyperfine field of that order, which would split it.", "The remaining notes are on the crystal's structure and ground state.", "The ground state's two gaps alone don't show whether spin–orbit coupling has inverted the bands.", "r²SCAN+rVV10 can choose the wrong magnetic order, or give one to a crystal that really has none."], "caution": "The crystal's structure or ground state is in some doubt; see the notes after the results.", "values": {"sites": {"Na": {"Vzz_1e21_V_per_m2": -0.56, "asymmetry": 0.39, "Vzz_axis": "along a", "isotope": "23Na", "quadrupole_coupling_size_MHz": 1.4, "highest_NQR_line_MHz": 0.717}, "Hf": {"Vzz_1e21_V_per_m2": -4.87, "asymmetry": 0.41, "isotope": "177Hf", "quadrupole_coupling_size_MHz": 397, "highest_NQR_line_MHz": 83.5}, "V": {"Vzz_1e21_V_per_m2": -7.35, "asymmetry": 0.44, "isotope": "51V", "quadrupole_coupling_size_MHz": 9.24, "highest_NQR_line_MHz": 1.94}, "Se1": {"Vzz_1e21_V_per_m2": -8.16, "asymmetry": 0.4}, "Se2": {"Vzz_1e21_V_per_m2": -6.44, "asymmetry": 0.46}, "Se3": {"Vzz_1e21_V_per_m2": 3.78, "asymmetry": 0.39}, "Se4": {"Vzz_1e21_V_per_m2": 5.92, "asymmetry": 0.54}}}, "structure": {"cell": {"a": 14.484, "b": 3.716, "c": 6.393, "beta": 97.04}, "sites": [["Na", "2a", 0, 0, 0], ["Hf", "2a", 0.2511, 0, 0.4094], ["V", "2a", 0.749, 0, 0.8924], ["Se", "2a", 0.1438, 0, 0.712], ["Se", "2a", 0.3518, 0, 0.0846], ["Se", "2a", 0.6444, 0, 0.1997], ["Se", "2a", 0.8599, 0, 0.599]], "relaxed_in": "r²SCAN+rVV10", "starting_structure": "a calculated one, made by putting other elements into a structure from the Materials Project or the Crystallography Open Database and relaxing it with the learned potential PET-OMat"}, "ground_state": {"method": "r²SCAN+rVV10", "program": "dft", "energy_above_hull_meV_per_atom": 35, "magnetic_order": "antiferromagnetic"}, "notes_on_the_results": {"notes": ["The remaining notes are on the crystal's structure and ground state.", "Calculated moments can open a gap as narrow as this crystal's in one that is really a metal, as r²SCAN's do in TaSe₂, though a real gap may also be wider."]}, "run_times": {"this_property": ["r²SCAN+rVV10 single point with electric field gradients (14 atoms, 120 k-points, spin-polarised): 1.7 min on 16 vCPUs (Intel Xeon)."]}}